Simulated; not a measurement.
{"formula": "Ca3Al2As4", "space_group": "C2/c", "property": "point defect", "of": {"defect": "C on As's site", "site": ["As", "8f", 0.1544, 0.088, 0.9381]}, "method": {"name": "r²SCAN supercell at one k-point, searched from several starting structures in PBEsol, corrected for its size, and set against HSE06's band edges", "program": "VASP 6.6.1, with our DFT code for the band edges and the permittivity, and pydefect 0.10.1 for the correction", "known_error": "Twenty-four acceptors' levels were 0.26 eV from measured ones on average, and mostly too deep; formation energies were 0.5 eV off for Schottky and Frenkel pairs, nearly all in halides, and a like calculation of neutral oxygen vacancies was 0.8 eV off."}, "notes": ["Charges from +1 to −1 were calculated, in a supercell of 54 atoms whose images lie 10.1 Å apart. There, at one mean-value k-point, away from Γ, VASP relaxed nine defect structures with PBEsol, and then, with r²SCAN, the best at each charge that the defect held. A relaxation stops, often at its first step in the second functional, once it is predicted to gain under 4 meV more in the first or 8 meV in the second, and that gain is counted. One that runs out of steps may have up to 50 meV left. The size correction (after Kumagai and Oba) uses a static permittivity of 14 to 24 by axis. Of two sites it is on the one that is lowest at a charge of −1, by 0.78 eV in PBEsol. Its other charges were started only there, and on another site its levels may differ.", "Only the nearest neighbours are listed, so longer bonds may be left out.", "The remaining notes are on the crystal's structure and ground state.", "The gap in r²SCAN is typically 20 to 30% too narrow, by our tests."], "caution": "Some of these results are doubtful; see the notes after them.", "structure": {"cell": {"a": 12.982, "b": 10.108, "c": 6.636, "beta": 90.79}, "sites": [["Ca", "4e", 0, 0.0988, 0.25], ["Ca", "8f", 0.1214, 0.372, 0.9758], ["Al", "8f", 0.2038, 0.1241, 0.5891], ["As", "8f", 0.1115, 0.3294, 0.4763], ["As", "8f", 0.1544, 0.088, 0.9381]], "relaxed_in": "r²SCAN", "starting_structure": "a calculated one from the Materials Project"}, "values": {"host_band_gap_eV": 1.73, "stable_charges": [0, -1], "transition_levels": [{"charges": "0/-1", "above_valence_band_eV": 0.01, "below_conduction_band_eV": 1.72, "kind": "shallow acceptor"}], "formation_energy_with_fermi_level_at_valence_band_top_eV": {"0": 2.39, "-1": 2.41}, "formation_energy_with_fermi_level_in_mid_gap_eV": 1.54, "growth_for_these_energies": {"favours_the_defect": "most", "chemical_potentials_from_elements_at_0_K_eV": {"C": 0.0, "As": -1.07}, "in_equilibrium_with": ["elemental C", "solid Ca₃AlAs₃ from the Materials Project", "solid Al₄C₃ from the Materials Project"]}}, "ground_state": {"method": "r²SCAN", "program": "our DFT code", "energy_above_hull_meV_per_atom": 0, "magnetic_order": "none"}, "notes_on_the_results": {"notes": ["Aligned by the mean electrostatic potential, HSE06's valence-band top lies 0.18 eV below r²SCAN's, and its conduction-band bottom 0.11 eV above r²SCAN's, whose gap is 1.44 eV with the supercell's settings. Unless it is said below, a deep level stays put while those edges move, so its depth changes by that edge's shift.", "The level (0/−1) is shallow: no deeper state of its hole was found by a search that began in PBEsol, and a hydrogen-like model with a calculated band mass of 0.33 free-electron masses binds it by roughly 0.015 eV.", "At a charge of −1, it has 2 Al at 1.98 Å and 4 Ca at 2.64 to 2.87 Å, where As had 2 Al at 2.44 Å and 4 Ca at 2.90 to 3.01 Å.", "With the Fermi level at the valence-band top, the formation energy is 3.60 eV at a charge of +1. By these runs that charge is never stable, and in a larger cell the defect may not keep it.", "Another form of this crystal is 4 meV per atom lower, so this one may be unstable to a distortion that this supercell can't hold."]}, "run_times": {"this_property": ["Our DFT code, r²SCAN single point (18 atoms, 24 k-points): 9 s on 4 vCPUs (AMD EPYC).", "Our DFT code, HSE06 single point with band energies (18 atoms, 36 k-points, bands at 1 k-point): 2.3 min on 32 vCPUs (AMD EPYC).", "Our DFT code, r²SCAN single point with band energies (18 atoms, 50 k-points, bands at 4 k-points): 15 s on 4 vCPUs (AMD EPYC).", "Our DFT code, r²SCAN DFPT Γ-point phonons, permittivity and Born charges with their ground state (18 atoms, 54 k-points, further k-points of its own for the field's response): 3.0 min on 16 vCPUs (AMD EPYC).", "pydefect, finite-size charge corrections, 9 runs: 2 s each on 4 vCPUs (Intel Xeon), summing to 18 s.", "Its runs, timed or not, include those on the perfect crystal, and any on an element, but not those behind its hull of competing phases."]}}